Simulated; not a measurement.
{"formula": "Fe6GaSi", "space_group": "P4/mmm", "property": "magnetocrystalline anisotropy and orbital moments", "method": {"name": "r²SCAN with spin–orbit coupling, in the projected form, by second variation, summed by tetrahedra, without the spins' canting", "program": "dft", "known_error": "On 20 ferromagnetic metals in our tests, given their measured structures and orders, it had the measured easy direction for 16 and the anisotropy constant within a factor of two for 10, but another order can reverse its sign. r²SCAN has no unique form for spins that can tilt. On 60 random magnets with small cells, in the DFT code but with smearing, older PAW data and coarser k-meshes, the spin–orbit part in its multicollinear form, which we trust less, differed from the projected form's by a median of 21%, and had the other sign for 6."}, "notes": ["The anisotropy field is 2K/M, the magnetic hardness is √(K/μ₀M²), and the bound on the energy product is for a coercivity as large as that field.", "The anisotropy is for 0 K, and includes the dipolar energy. We haven't tested the orbital moments against measurements.", "An element's sites are numbered as they come in the structure.", "The remaining notes are on the crystal's structure and ground state.", "r²SCAN puts the magnetic metals Cr, Fe and Co too low in energy beside many of their compounds, so one that has been made can seem unstable, most of all where that element is among its competing phases.", "r²SCAN can give a metal moments that are too large, or that the real one lacks, and can choose the wrong order."], "caution": "The crystal's structure or ground state is in some doubt; see the notes after the results.", "structure": {"cell": {"a": 3.613, "c": 7.225}, "sites": [["Fe", "1a", 0, 0, 0], ["Fe", "1b", 0, 0, 0.5], ["Fe", "4i", 0, 0.5, 0.2554], ["Ga", "1c", 0.5, 0.5, 0], ["Si", "1d", 0.5, 0.5, 0.5]], "relaxed_in": "r²SCAN", "starting_structure": "a guess, made by putting other elements into another crystal's structure, and relaxing or resizing it with learned potentials"}, "values": {"anisotropy_constant_MJ_per_m3": 0.089, "anisotropy_energy_meV_per_magnetic_atom": 0.0087, "easy_axis": "c", "direction_is_clear_of_the_k_point_error": true, "anisotropy_field_T": 0.12, "magnetic_hardness_parameter": 0.19, "bound_on_the_energy_product_kJ_per_m3": 165, "spin_magnetisation_T": 1.8, "orbital_moments_μB": {"spins along c": {"Fe1": 0.05, "Fe2": 0.048, "Fe3": 0.055}, "spins along a": {"Fe1": 0.057, "Fe2": 0.053, "Fe3": 0.052}}}, "ground_state": {"method": "r²SCAN", "program": "dft", "energy_above_hull_meV_per_atom": 2, "magnetic_order": "ferromagnetic"}, "notes_on_the_results": {"notes": ["Spin–orbit coupling is added to the collinear state by second variation. In r²SCAN the spin moments within atomic spheres are Fe1 2.65, Fe2 2.53, Fe3 2.58, Ga −0.16, Si −0.18 μB.", "The easy axis is c. Spins at right angles to it, along a, cost 0.0087 meV per magnetic atom more, so K = 0.089 MJ/m³, to within about 0.027 from the k-points and how they are summed.", "In meV per magnetic atom, the energy along a less that along c is made of +0.0042 from spin–orbit coupling in second variation with smearing, +0.0044 from removing the smearing and +0.0001 from the dipolar fields between the atoms (without a sample's shape). Half the change in each element's spin–orbit energy is Fe +0.0045, Ga −0.0006, Si +0.0003. That splits what two elements cause together equally between them, and would add up to the first part if second order were exact. The shares leave out what removing the smearing adds, so they are at best a rough guide to which element causes the anisotropy.", "Orbital moments are means over a site's atoms, projected on orthogonalised (Löwdin) atomic orbitals, in second variation, and positive where parallel to the atom's spin.", "The dipolar part is summed over the spin density of the run without spin–orbit coupling. It leaves out each atom's field on itself, taking an atom to be all the points that lie nearest to it.", "In its projected form, r²SCAN sees the spin density only along the direction that is being tested, so a tilt of the spins away from that direction has no exchange field. Symmetry lets the spins cant when they lie along some of these directions. The projected form leaves out the energy of that canting, which can exceed the whole anisotropy, and reverse its sign.", "The finest k-mesh has 3,456 points. The directions' energies are summed on it by tetrahedra, which have no smearing but converge more slowly with the k-mesh. The density, the spin and orbital moments and the elements' shares have a Gaussian smearing of 0.1 eV. The PAW data and the cutoff, of 561 eV, are the defaults of the DFT code.", "The remaining notes are on the crystal's structure and ground state.", "Learned potentials relaxed some other structures of this formula and put them higher, and DFT didn't calculate them, so one may still be lower."]}, "run_times": {"this_property": ["r²SCAN single point (8 atoms, 432 k-points, spin-polarised): 26 s on 4 vCPUs (Intel Xeon).", "NumPy and SciPy, dipolar sum over the spin density: 4 s on 4 vCPUs (Intel Xeon).", "r²SCAN single point with force-theorem magnetic anisotropy, continued from the converged state (8 atoms, 432 k-points, 3,456-point k-mesh for the non-self-consistent bands, spin-polarised): 4.6 min on 4 vCPUs (Intel Xeon).", "Together these used 21 vCPU-minutes."]}}